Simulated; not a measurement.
{"fragment": "Al(CH3)", "formula": "AlCH3", "face": "Ru(0001)", "about": "Part of a network of reactions for the thermal atomic layer deposition of Ru on itself. The slab was cut from the crystal at rev-vdW-DF2's lattice (a = 2.711, c = 4.276 Å), and is 6.4 Å thick, with its lowest 50% of atoms held. In rev-vdW-DF2's tests of this slab with Cl, CO and an adatom, a finer k-mesh than the energies' moved an energy of adsorption by up to 0.01 eV (0.5%), a wider cell (where the site was the same) by 0.01 eV (0.6%), and more held layers by 0.07 eV (3.3%), where the percentages are of those energies' mean size.", "method": "Plane-wave PAW DFT. rev-vdW-DF2 made the structures and vibrations, from starts that learned potentials proposed, and r²SCAN+rVV10, optB88-vdW and RPBE are single points on those structures. optB88-vdW is close kin to rev-vdW-DF2, so their agreement shows little, and RPBE has no dispersion, so it binds large fragments too weakly. A star marks what is adsorbed. Each fragment is alone in its cell on a clean face, where a film that grows is crowded and rough. Energies are electronic, with no zero-point energy unless they say so. The slab is Ru64, with its lowest 32 atoms held, in a cell of 1.02 nm² by 25 Å, with a dipole correction. Its k-mesh is 2×2 shifted for structures and 3×3 shifted for energies, which are extrapolated from a Gaussian smearing of 0.2 eV. Each energy had a search for lower electronic states. rev-vdW-DF2's also tested for a magnet, and the other methods have spin only where it found one. Free molecules and solids were relaxed in rev-vdW-DF2 too, in cells and meshes of their own, and each method has one cutoff for them and the slab. Atoms count as bonded within 1.22 times the sum of their covalent radii plus 0.1 Å, and hollows of different stacking aren't told apart. Wavenumbers are with the slab held still, so by the reduced mass the stretch of a bond to one of its atoms is too low, by up to about half where that atom is much the lighter.", "search": "The learned potential PET-MAD relaxed 40 starts, which were made by docking it at random sites. It then tried 16 changes to the lowest. Another learned potential relaxed 96 more starts. DFT relaxed 2 of the proposed structures.", "known_errors": ["Against 9 binding energies of H, O and small molecules on Ru, Rh and Ir, derived from measurements, the mean absolute error was 0.33 eV (29% of the mean size) in rev-vdW-DF2, 0.49 (43%) in r²SCAN+rVV10, 0.33 (29%) in optB88-vdW and 0.29 (25%) in RPBE. In rev-vdW-DF2, all of them were too strong. RPBE's error is mostly that of NH₃ and two alkanes, which it binds too weakly or not at all. In rev-vdW-DF2, 7 differences between them of over 0.2 eV (0.61 on average) were 25% off, and 100% had the right sign. So rev-vdW-DF2 missed our pass mark (0.2 eV and 25%, with differences under 50% off and 85% right in sign). Trends between faces are barely tested. No measured case had a halogen, a precursor or a large ligand, or was on Mo or a compound.", "In all 26 whole reactions that were checked against tabulated enthalpies (of metal halides, carbonyls and RuO₄), all four methods put the way from the gaseous precursor to the film too far uphill, by a mean 1.6 to 1.9 eV a molecule (47% to 57% of the mean size). Their spread doesn't show this error, and how it's shared among the steps is unknown.", "A random 75 early fragments were searched again, about three times as hard and from another seed. In rev-vdW-DF2 that found a state over 0.1 eV lower (3% of a mean formation energy) in 6 of them, by at most 0.8 eV. The larger ones among them had had about 50 to 65 starts on PET-MAD, where later ones have 112."], "formation_energy_eV": {"reaction": "Al(solid) + CH4(g) → Al(CH3)* + 0.5 H2(g)", "rev-vdW-DF2": -1.04, "r²SCAN+rVV10": -1.07, "optB88-vdW": -1.13, "RPBE": -0.64, "range": "0.49 eV, 51% of their mean size (0.09 eV without RPBE)", "signs": "agree"}, "in_rev-vdW-DF2": {"bonded": "Al to 3 Ru", "bonds_to_the_slab_Å": {"Al1–Ru(s)": [2.56, 2.57, 2.57]}, "own_bonds_Å": {"Al1–C2": 1.96, "C2–H3": 1.1, "C2–H4": 1.1, "C2–H5": 1.1}, "bader_charge_e": 1.06, "bader_charges_e": {"Al1": 1.74, "C2": -0.73, "H3": 0.02, "H4": 0.02, "H5": 0.02}, "work_function_eV": {"clean": 5.3, "with_it": 5.01}, "d_band_centre_of_the_bonded_atoms_when_clean_eV": -1.46, "largest_move_of_a_slab_atom_Å": 0.05, "wavenumbers_cm-1": "59 66 75 115 118 235 624 625 641 1158 1391 1393 2936 3020 3021", "poses_and_their_eV_above_it_on_the_structures_mesh": [["Al to 3 Ru", 0.0], ["Al to 3 Ru", 0.03]], "structure_Å": "Al1 0.00 0.00 2.01; C2 0.00 0.01 3.96; H3 0.68 0.78 4.35; H4 0.33 -0.97 4.35; H5 -1.01 0.21 4.35; Ru(s) -0.01 1.62 0.02; Ru(s) 1.39 -0.80 0.01; Ru(s) -1.40 -0.80 0.02"}, "run_times": ["a search for a fragment's poses with the learned potential PET-MAD (69 atoms): 236 s on 16 vCPUs (Intel Xeon).", "relaxations with a learned potential, and not DFT (69 atoms): 5 s on one shared H100.", "rev-vdW-DF2 relaxation of a slab, 3 runs (64 to 69 atoms): 29 to 201 s each on 16 vCPUs (AMD EPYC, Intel Xeon).", "rev-vdW-DF2 single point on a slab, with a search for lower electronic states, 3 runs (64 to 69 atoms): 18 to 499 s each on 16 vCPUs (AMD EPYC, Intel Xeon).", "r²SCAN+rVV10 single point on a slab, with a search for lower electronic states, 2 runs (64 to 69 atoms): 115 to 178 s each on 16 vCPUs (AMD EPYC).", "optB88-vdW single point on a slab, with a search for lower electronic states, 2 runs (64 to 69 atoms): 35 to 62 s each on 16 vCPUs (AMD EPYC).", "RPBE single point on a slab, with a search for lower electronic states, 2 runs (64 to 69 atoms): 31 to 39 s each on 16 vCPUs (AMD EPYC).", "rev-vdW-DF2 force constants of an adsorbate by finite differences in the DFT code (69 atoms): 401 s on 16 vCPUs (AMD EPYC)."]}